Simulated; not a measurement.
{"property": "binding of a point defect to a dislocation", "host": "Si", "host_structure": "diamond-cubic", "dislocation": "30° Shockley partial", "burgers_vector": "1/6⟨112⟩, 2.22 Å long", "line": "⟨110⟩", "glide_plane": "{111}", "form": "glide set, with its core atoms paired along the line", "defect": "Pt in place of Si", "series": ["Substitutes for Si, and its vacancy, at the 30° Shockley partial in Si, by defect", "Pt in place of Si at the dislocations of Si, by dislocation", "Substitutional Pt at the 30° Shockley partial in diamond-cubic elements, by host"], "definition": "The defect's energy in the perfect crystal less that at its best place found at the core, each over the same cell without it, so that a positive value means attraction. The defect is defined by the atoms added and removed, and may take any shape. The main value has the Fermi level at the middle of each method's own gap, and on each side the charge that HSE06 makes stable there, among those found. The cores' own bands keep their filling.", "cell": "A periodic cell of 576 atoms, 15.4 Å long along the line, has two straight dislocations of opposite sign, joined by a ribbon of intrinsic stacking fault. Each lies 18 Å from the nearest other, and the cell was strained to cancel its mean stress, except along the line. One dislocation takes the defect.", "method": "Plane-wave PAW DFT in our DFT code, at 0 K, with no vibrations or spin–orbit coupling. Every run has a cutoff of 330 eV (the middle of its fade, and below the program's default for many elements) and Gaussian smearing of 0.01 eV. r²SCAN relaxed the structures, at its own lattice. The values in HSE06 and a dielectric-dependent r²SCAN hybrid (8.5% exact exchange, which is 1/ε∞ in r²SCAN) are single points on those. Each supercell's energy follows our DFT code's search for lower electronic states, magnetic ones included. The reference is a perfect supercell of 576 atoms with the same length along the line. Forces are under 0.02 eV/Å, at the k-point (¼, ¼, ¼). Charged cells have Kumagai and Oba's correction, with r²SCAN's static permittivity (a mean of 11.7), and the two cells are aligned by the potential at the atoms farthest from the cores. A charge counts only where our own test finds its carriers bound to the defect, and not spread through the cell or along a core. A carrier that only a hybrid's own relaxation would trap is missed.", "search": "At the core the learned potential PET-MAD made 79 relaxations, from unlike sites and from random leaps. At each charge of the main search another learned potential relaxed 59 starts. DFT relaxed 19 structures: the lowest of those and some sites picked for their strain or bonding, and at other charges its own lowest and some with a bond opened, and some for their likeness to the crystal's best. The perfect crystal was searched likewise, with 5 in DFT.", "known_errors": "This kind of calculation missed its small check against measurements. In Si, r²SCAN binds neutral O 44% and neutral B 90% more strongly than measured, and neutral Au 53% more weakly, though measurements average over sites. A weaker check of sites, mostly against images of nitride alloys, passed with 9 of 10: in eight cases in GaN, AlN and diamond (four from one experiment) r²SCAN puts the solute on the observed side of the core, as its size alone would, and in GaN it picks the dislocation that gathers more Al, but not the one that gathers more Mg. Binding energies in other hosts, and the charge levels, are unchecked. In 15 repeats, a cell with 1.8 times the atoms changed r²SCAN's binding by 0.025 eV (3%) on average, and by up to 0.08 eV (20%) for a charged dopant in GaAs. In 5, a longer line changed it by 0.016 eV (1%) on average. In 29 random cases, two searches from different seeds, one twice as wide and neither with exchanges of atoms, gave main values within 0.05 eV in 25. For a vacancy and an interstitial in SiC they differed by 0.6 and 0.7 eV (19 and 66%). In 6 cases the energy at some charge differed by over 0.1 eV, so the other charges and the levels are less sure. On 67 bindings in 14 semiconductors, r²SCAN in VASP differed by 0.024 eV (2%) on average, and at most by 0.18 eV (43%), for Cu in InP. That leaves out five in which VASP ended in another spin state, and those in which it gave no value. In 58 tests of r²SCAN, PBEsol and RPBE on small cells, these settings gave forces within 0.5% of those at 600 eV with the default cores.", "charge": {"at_the_core": 0, "in_the_perfect_crystal": 0}, "binding_energy_eV": {"r²SCAN": 1.05, "HSE06": 1.16, "dielectric-dependent r²SCAN hybrid": 1.1}, "agreement": "All find attraction. They span 0.11 eV, or 10% of their mean size.", "by_charge": {"+2": {"r²SCAN at the core": "leaves holes in a band", "r²SCAN in the perfect crystal": "4 Si at 2.36 Å, 0.0 μB"}, "+1": {"r²SCAN at the core": "4 Si at 2.32–2.36 Å, 1.0 μB, but not stable while the clean core is neutral, so the core itself may hold these carriers", "r²SCAN in the perfect crystal": "4 Si at 2.35–2.36 Å, 1.0 μB"}, "0": {"r²SCAN at the core": "4 Si at 2.35–2.37 Å, 0.0 μB", "r²SCAN in the perfect crystal": "4 Si at 2.33–2.34 Å, 0.0 μB", "binding_eV": {"r²SCAN": 1.05, "HSE06": 1.16}}, "−1": {"r²SCAN at the core": "4 Si at 2.34–2.35 Å, 1.0 μB", "r²SCAN in the perfect crystal": "4 Si at 2.32–2.33 Å, 1.0 μB", "binding_eV": {"r²SCAN": 1.22, "HSE06": 1.31}}, "−2": {"r²SCAN at the core": "4 Si at 2.32–2.34 Å, 0.0 μB", "r²SCAN in the perfect crystal": "4 Si at 2.31 Å, 0.0 μB, and metastable, as freeing carriers to a band gains 0.24 eV"}}, "charge_levels": {"about": "Transitions between the charges that count, in eV above the perfect crystal's valence edge, so with no shallow, hydrogen-like ones. HSE06 has only the charges that r²SCAN makes stable in or near its gap, at the core or in the crystal. The core's are given only within the window in which the clean core stays neutral, as judged by the clean array's bands and by opening a bond to trap two carriers.", "r²SCAN": {"crystal's_gap": 0.77, "in_the_perfect_crystal": {"+1/0": 0.25, "0/−1": 0.66}, "window": [0.14, 0.73], "at_the_core": {"0/−1": 0.5}, "binding_eV_with_the_Fermi_level_at_the_window's_ends": [0.95, 1.22]}, "HSE06": {"crystal's_gap": 1.15, "in_the_perfect_crystal": {"+2/+1": 0.07, "+1/0": 0.35, "0/−1": 0.88}, "window": [0.16, 1.11], "at_the_core": {"0/−1": 0.72, "−1/−2": 1.01}, "binding_eV_with_the_Fermi_level_at_the_window's_ends": [0.97, 1.41]}}, "by_place": {"about": "r²SCAN's binding at each unlike place that it relaxed, with the charge 0 there and in the perfect crystal.", "columns": ["x from the core's middle (Å)", "y", "the clean site's volume (% over the crystal's)", "nearest atoms", "binding (eV)"], "rows": [[1.9, -0.2, 8.2, "4 Si at 2.35–2.37 Å", 1.05], [-1.8, -0.1, 8.3, "4 Si at 2.35–2.37 Å", 1.02], [0.3, 0.7, 1.9, "5 Si at 2.32–2.88 Å", 0.94], [-0.1, 0.7, 1.1, "4 Si at 2.31–2.44 Å", 0.88], [-1.0, 3.7, -5.0, "4 Si at 2.32–2.33 Å", 0.51], [-9.5, -9.0, 0.1, "4 Si at 2.33–2.34 Å", 0.07, "between the dislocations"]]}, "structures_in_r²SCAN": {"about": "Of the main states. Atoms are given in Å from the guest, with z along the line, and at the core y normal to {111}. The crystal's nearest neighbours are 2.36 Å apart. A Löwdin charge depends on its basis, and suits only a comparison of the two places.", "clean_core": {"period_ang": 7.7, "in_7.70_ang_of_line": {"rings_of_3_4_5_or_7_atoms": {"5": 3}, "atoms_without_their_four_usual_neighbours": {}}, "shortest_and_longest_bonds_ang": {"Si–Si": [2.31, 2.46]}, "least_and_greatest_bond_angle_deg": [90, 126]}, "at_the_core": {"ang_from_the_core's_middle": 1.9, "side": "level with its middle", "clean_site's_Voronoi_volume_percent_over_the_crystal's": 8.2, "clean_site's_neighbours": {"Si": 4}, "electron's_potential_energy_at_the_clean_site_over_the_far_atoms'_eV": -0.14, "nearest_atoms": "4 Si at 2.35–2.37 Å", "ang_off_its_site": 0.07, "host_atoms_that_moved_over_0.3_bonds": 0, "Lowdin_charge_e": 0.32, "moment_added_to_the_cell_muB": 0.0, "atoms": ["Pt 0.00 0.00 0.00", "Si 1.17 0.62 -1.94", "Si -0.09 -2.26 -0.66", "Si -1.77 1.04 1.18", "Si 1.19 0.86 1.86", "Si 0.97 -3.06 1.36", "Si -1.85 3.26 0.41", "Si 3.38 0.00 1.68", "Si 1.36 3.05 -1.79", "Si 0.19 0.02 3.81", "Si -3.83 0.03 0.67", "Si -2.40 -3.01 -0.91", "Si 0.24 -0.05 -4.00", "Si 3.41 -0.05 -2.12", "Si 0.35 4.00 0.15", "Si -0.13 -2.30 3.32", "Si 1.41 3.21 2.06", "Si -1.86 1.06 3.59", "Si 0.99 -3.20 -2.50"]}, "in_the_perfect_crystal": {"nearest_atoms": "4 Si at 2.33–2.34 Å", "ang_off_its_site": 0.15, "host_atoms_that_moved_over_0.3_bonds": 0, "Lowdin_charge_e": 0.39, "moment_added_to_the_cell_muB": 0.0, "relaxation_volume_from_the_cell's_pressure_ang3": -2.2, "atoms": ["Pt 0.00 0.00 0.00", "Si -0.20 2.31 -0.24", "Si -2.23 -0.66 -0.21", "Si 1.21 -0.95 1.76", "Si 1.05 -0.81 -1.93", "Si -0.01 -0.05 3.64", "Si 2.10 3.04 -0.15", "Si -1.18 3.12 1.76", "Si -2.20 -3.07 -0.14", "Si -3.36 0.00 1.76", "Si 3.36 -0.06 1.83", "Si 3.29 -0.04 -2.02", "Si -0.05 -0.02 -3.90", "Si 1.08 -3.17 -2.02", "Si 1.13 -3.26 1.84", "Si -3.42 0.01 -2.10", "Si -1.22 3.19 -2.13"]}}, "run_times": ["r²SCAN relaxation of the host alone in the dipole's cell, with a search for lower electronic states, in our DFT code (576 atoms): 293 s on 32 vCPUs (AMD EPYC).", "a search of a defect's sites and shapes, with the learned potential PET-MAD, 2 runs (576 atoms): 249 to 260 s each on 16 vCPUs (AMD EPYC).", "r²SCAN relaxation of the defect in the dipole's cell, with a search for lower electronic states, in our DFT code, 19 runs (576 atoms): 563 to 3,280 s each on 32 vCPUs (AMD EPYC).", "relaxations with a learned potential, and not DFT, 9 runs (576 atoms): 6 to 13 s each on one shared H100.", "HSE06 single point of the defect in the dipole's cell, with a search for lower electronic states, in our DFT code, 4 runs (576 atoms): 47 to 53 s each on one H200.", "HSE06 single point of the host alone in the dipole's cell, with a search for lower electronic states, in our DFT code (576 atoms): 46 s on one H100.", "r²SCAN relaxation of carriers that the clean core traps, in the dipole's cell, with a search for lower electronic states, in our DFT code, 2 runs (576 atoms): 335 to 360 s each on 32 vCPUs (AMD EPYC).", "dielectric-dependent r²SCAN hybrid single point of the defect in the dipole's cell, with a search for lower electronic states, in our DFT code (576 atoms): 61 s on one H200.", "dielectric-dependent r²SCAN hybrid single point of the host alone in the dipole's cell, with a search for lower electronic states, in our DFT code (576 atoms): 57 s on one H200.", "r²SCAN relaxation of the host alone in the perfect supercell, with a search for lower electronic states, in our DFT code (576 atoms): 321 s on 32 vCPUs (AMD EPYC).", "r²SCAN relaxation of the defect in the perfect supercell, with a search for lower electronic states, in our DFT code, 5 runs (576 atoms): 577 to 1,567 s each on 32 vCPUs (AMD EPYC).", "HSE06 single point of the defect in the perfect supercell, with a search for lower electronic states, in our DFT code, 5 runs (576 atoms): 54 to 64 s each on one H100.", "HSE06 single point of the host alone in the perfect supercell, with a search for lower electronic states, in our DFT code (576 atoms): 47 s on one H100.", "dielectric-dependent r²SCAN hybrid single point of the defect in the perfect supercell, with a search for lower electronic states, in our DFT code (576 atoms): 81 s on one H100.", "dielectric-dependent r²SCAN hybrid single point of the host alone in the perfect supercell, with a search for lower electronic states, in our DFT code (576 atoms): 56 s on one H200."]}